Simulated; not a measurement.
{"formula": "Ti5Ge3", "space_group": "P6_3/mcm", "property": "magnetic order and moments", "units": {"net spin moment": "μB per formula unit", "spin moment of Ti": "μB"}, "notes": ["An atom's calculated moment is the spin within a sphere whose radius is about 0.4 of its shortest bond. That isn't what is measured: in an ionic crystal it leaves out part of the ion's spin, a tenth in one test. So no difference from a measured moment is worked out.", "The measured volume is a single paper's, mostly at room temperature, and other papers' can differ from it by 1 or 2%.", "A ground state's magnetic order is among collinear orders.", "A ground state's net spin moment is of the spins alone.", "A ground state's spin moment of Ti is of the spin within an atomic sphere.", "A hybrid's magnetic order is among a few collinear orders from r²SCAN's search.", "The starting structure is a measured one from the Crystallography Open Database, with 16 atoms in the primitive cell.", "Each ground state has the lowest of a few collinear magnetic orders, which needn't be the real crystal's.", "A method without structure_from relaxed the crystal itself. Its time sums all of its runs on this crystal, with any search of magnetic orders. A method with structure_from starts from that ground state, whose runs its time leaves out, and so does one with relaxed_again_from, which then relaxes the crystal by its own method. Runs on elements and free atoms, which many crystals share, are mostly left out too. Machines differ, so like runs' times can differ severalfold. K-points are counted before symmetry."], "calculated": {"the local density approximation": [{"method": "LDA", "program": "our DFT code", "values": {"magnetic order": "none", "net spin moment": 0.0, "spin moment of Ti": 0.0}, "volume_above_measured_percent": -5.2, "vCPU_hours": 0.11, "longest_run": "Our DFT code, LDA relaxation (16 atoms, 175 k-points, 5 steps): 25 s on 4 vCPUs (AMD EPYC)"}], "GGAs": [{"method": "AM05", "program": "VASP 6.6.1", "values": {"magnetic order": "none", "net spin moment": 0.0, "spin moment of Ti": 0.0}, "volume_above_measured_percent": -2.7}, {"method": "BLYP", "program": "our DFT code", "values": {"magnetic order": "none", "net spin moment": 0.0, "spin moment of Ti": 0.0}, "volume_above_measured_percent": 5.2, "vCPU_hours": 0.71, "longest_run": "Our DFT code, BLYP single point (16 atoms, 175 k-points, spin-polarised, light settings): 75 s on 4 vCPUs (Intel Xeon)"}, {"method": "PBE", "program": "VASP 6.6.1", "values": {"magnetic order": "none", "net spin moment": 0.0, "spin moment of Ti": 0.0}, "volume_above_measured_percent": 1.1}, {"method": "PBE", "program": "our DFT code", "values": {"magnetic order": "none", "net spin moment": 0.0, "spin moment of Ti": 0.0}, "volume_above_measured_percent": 1.1, "vCPU_hours": 0.37, "longest_run": "Our DFT code, PBE single point (16 atoms, 175 k-points, spin-polarised, light settings): 45 s on 4 vCPUs (AMD EPYC)"}, {"method": "PBEsol", "program": "our DFT code", "values": {"magnetic order": "none", "net spin moment": 0.0, "spin moment of Ti": 0.0}, "volume_above_measured_percent": -2.5, "vCPU_hours": 0.28, "longest_run": "Our DFT code, PBEsol single point (16 atoms, 490 k-points): 72 s on 4 vCPUs (Intel Xeon)"}, {"method": "PBEsol", "program": "VASP 6.6.1", "values": {"magnetic order": "none", "net spin moment": 0.0, "spin moment of Ti": 0.0}, "volume_above_measured_percent": -2.5}, {"method": "revPBE", "program": "our DFT code", "values": {"magnetic order": "none", "net spin moment": 0.0, "spin moment of Ti": 0.0}, "volume_above_measured_percent": 2.9, "vCPU_hours": 0.53, "longest_run": "Our DFT code, revPBE single point (16 atoms, 175 k-points, spin-polarised, light settings): 45 s on 4 vCPUs (AMD EPYC)"}, {"method": "RPBE", "program": "our DFT code", "values": {"magnetic order": "none", "net spin moment": 0.0, "spin moment of Ti": 0.0}, "volume_above_measured_percent": 3.6, "vCPU_hours": 0.43, "longest_run": "Our DFT code, RPBE single point (16 atoms, 175 k-points, spin-polarised, light settings): 29 s on 4 vCPUs (AMD EPYC)"}], "GGAs with dispersion forces": [{"method": "BEEF-vdW", "program": "VASP 6.6.1", "values": {"magnetic order": "none", "net spin moment": 0.0, "spin moment of Ti": 0.0}, "volume_above_measured_percent": 1.1}, {"method": "optB86b-vdW", "program": "VASP 6.6.1", "values": {"magnetic order": "none", "net spin moment": 0.0, "spin moment of Ti": 0.0}, "volume_above_measured_percent": -1.1}, {"method": "optB88-vdW", "program": "VASP 6.6.1", "values": {"magnetic order": "none", "net spin moment": 0.0, "spin moment of Ti": 0.0}, "volume_above_measured_percent": 0.4}, {"method": "PBE+D3", "program": "our DFT code", "values": {"magnetic order": "none", "net spin moment": 0.0, "spin moment of Ti": 0.0}, "volume_above_measured_percent": -3.2, "vCPU_hours": 0.12, "longest_run": "Our DFT code, PBE+D3 relaxation (16 atoms, 175 k-points, 6 steps): 22 s on 4 vCPUs (AMD EPYC)"}, {"method": "rev-vdW-DF2", "program": "VASP 6.6.1", "values": {"magnetic order": "none", "net spin moment": 0.0, "spin moment of Ti": 0.0}, "volume_above_measured_percent": -0.8}, {"method": "revPBE+D3", "program": "our DFT code", "values": {"magnetic order": "none", "net spin moment": 0.0, "spin moment of Ti": 0.0}, "volume_above_measured_percent": -5.3, "vCPU_hours": 0.27, "longest_run": "Our DFT code, revPBE+D3 single point (16 atoms, 490 k-points): 72 s on 4 vCPUs (Intel Xeon)"}, {"method": "rVV10", "program": "VASP 6.6.1", "values": {"magnetic order": "none", "net spin moment": 0.0, "spin moment of Ti": 0.0}, "volume_above_measured_percent": 2.0}, {"method": "vdW-DF-cx", "program": "VASP 6.6.1", "values": {"magnetic order": "none", "net spin moment": 0.0, "spin moment of Ti": 0.0}, "volume_above_measured_percent": -2.1}, {"method": "vdW-DF2", "program": "VASP 6.6.1", "values": {"magnetic order": "none", "net spin moment": 0.0, "spin moment of Ti": 0.0}, "volume_above_measured_percent": 6.9}, {"method": "vdW-DF3-opt2", "program": "VASP 6.6.1", "values": {"magnetic order": "none", "net spin moment": 0.0, "spin moment of Ti": 0.0}, "volume_above_measured_percent": -1.1}], "meta-GGAs": [{"method": "LAK", "program": "VASP 6.6.1", "values": {"magnetic order": "none", "net spin moment": 0.0, "spin moment of Ti": 0.0}, "volume_above_measured_percent": 2.4}, {"method": "MS2", "program": "VASP 6.6.1", "values": {"magnetic order": "none", "net spin moment": 0.0, "spin moment of Ti": 0.0}, "volume_above_measured_percent": -1.7}, {"method": "OFR2", "program": "VASP 6.6.1", "values": {"magnetic order": "none", "net spin moment": 0.0, "spin moment of Ti": 0.0}, "volume_above_measured_percent": -1.8}, {"method": "revTPSS", "program": "VASP 6.6.1", "values": {"magnetic order": "none", "net spin moment": 0.0, "spin moment of Ti": 0.0}, "volume_above_measured_percent": -2.1}, {"method": "r²SCAN", "program": "our DFT code", "values": {"magnetic order": "none", "net spin moment": 0.0, "spin moment of Ti": 0.0}, "volume_above_measured_percent": -0.2, "vCPU_hours": 0.75, "longest_run": "Our DFT code, r²SCAN single point (32 atoms, 100 k-points, spin-polarised, light settings): 50 s on 16 vCPUs (AMD EPYC)"}, {"method": "r²SCAN", "program": "VASP 6.6.1", "values": {"magnetic order": "none", "net spin moment": 0.0, "spin moment of Ti": 0.0}, "volume_above_measured_percent": -0.2}, {"method": "r²SCAN", "program": "ABINIT 10.8.3", "values": {"magnetic order": "none", "net spin moment": 0.0, "spin moment of Ti": 0.0}, "volume_above_measured_percent": 0.5}, {"method": "r²SCAN+D3", "program": "our DFT code", "values": {"magnetic order": "none", "net spin moment": 0.0, "spin moment of Ti": 0.0}, "volume_above_measured_percent": -2.1, "vCPU_hours": 1.0, "longest_run": "Our DFT code, r²SCAN+D3 single point (32 atoms, 100 k-points, spin-polarised, light settings): 68 s on 16 vCPUs (Intel Xeon)"}, {"method": "r²SCAN+D4", "program": "our DFT code", "values": {"magnetic order": "none", "net spin moment": 0.0, "spin moment of Ti": 0.0}, "volume_above_measured_percent": -0.9, "vCPU_hours": 0.82, "longest_run": "Our DFT code, r²SCAN+D4 single point (16 atoms, 175 k-points, spin-polarised, light settings): 66 s on 4 vCPUs (Intel Xeon)"}, {"method": "r²SCAN+rVV10", "program": "our DFT code", "values": {"magnetic order": "none", "net spin moment": 0.0, "spin moment of Ti": 0.0}, "volume_above_measured_percent": -1.0, "vCPU_hours": 0.96, "longest_run": "Our DFT code, r²SCAN+rVV10 single point (32 atoms, 100 k-points, spin-polarised, light settings): 64 s on 16 vCPUs (Intel Xeon)"}, {"method": "r²SCAN-L", "program": "VASP 6.6.1", "values": {"magnetic order": "none", "net spin moment": 0.0, "spin moment of Ti": 0.0}, "volume_above_measured_percent": -0.1}, {"method": "SCAN", "program": "VASP 6.6.1", "values": {"magnetic order": "none", "net spin moment": 0.0, "spin moment of Ti": 0.0}, "volume_above_measured_percent": -1.4}], "hybrid functionals": [{"method": "B3LYP", "program": "our DFT code", "values": {"magnetic order": "none", "net spin moment": 0.0, "spin moment of Ti": 0.0}, "volume_above_measured_percent": 1.5, "vCPU_hours": 8.1, "longest_run": "Our DFT code, B3LYP relaxation (16 atoms, 80 k-points, 4 steps): 9.2 min on 16 vCPUs (Intel Xeon)"}, {"method": "HSE06", "program": "our DFT code", "values": {"magnetic order": "none", "net spin moment": 0.0, "spin moment of Ti": 0.0}, "volume_above_measured_percent": -1.5, "vCPU_hours": 4.2, "longest_run": "Our DFT code, HSE06 relaxation (16 atoms, 80 k-points, 4 steps): 3.1 min on 16 vCPUs (AMD EPYC)"}, {"method": "HSE06", "program": "VASP 6.6.1", "qualified_as": {"magnetic order": "its energy against the other sort of order wasn't established"}, "values": {"magnetic order": "ferromagnetic", "net spin moment": 0.45, "spin moment of Ti": 0.29}, "volume_above_measured_percent": -1.1}, {"method": "HSE06+D3", "program": "our DFT code", "values": {"magnetic order": "none", "net spin moment": 0.0, "spin moment of Ti": 0.0}, "volume_above_measured_percent": -6.6, "vCPU_hours": 6.0, "longest_run": "Our DFT code, HSE06+D3 relaxation (16 atoms, 80 k-points, 6 steps): 8.7 min on 16 vCPUs (Intel Xeon)"}, {"method": "HSEsol", "program": "our DFT code", "values": {"magnetic order": "none", "net spin moment": 0.0, "spin moment of Ti": 0.0}, "volume_above_measured_percent": -3.8, "vCPU_hours": 3.9, "longest_run": "Our DFT code, HSEsol relaxation (16 atoms, 80 k-points, 5 steps): 3.7 min on 16 vCPUs (AMD EPYC)"}, {"method": "PBE0", "program": "our DFT code", "values": {"magnetic order": "none", "net spin moment": 0.0, "spin moment of Ti": 0.0}, "volume_above_measured_percent": -1.7, "vCPU_hours": 9.3, "longest_run": "Our DFT code, PBE0 relaxation (16 atoms, 80 k-points, 4 steps): 11 min on 16 vCPUs (AMD EPYC)"}, {"method": "r²SCAN0", "program": "our DFT code", "qualified_as": {"magnetic order": "its energy against the other sort of order wasn't established"}, "values": {"magnetic order": "ferromagnetic", "net spin moment": 1.12, "spin moment of Ti": 0.56}, "volume_above_measured_percent": -1.7, "vCPU_hours": 21, "longest_run": "Our DFT code, r²SCAN0 relaxation (16 atoms, 80 k-points, spin-polarised, 5 steps): 20 min on 32 vCPUs (Intel Xeon)"}, {"method": "r²SCANh", "program": "our DFT code", "values": {"magnetic order": "none", "net spin moment": 0.0, "spin moment of Ti": 0.0}, "volume_above_measured_percent": -1.2, "vCPU_hours": 5.5, "longest_run": "Our DFT code, r²SCANh relaxation (16 atoms, 80 k-points, 4 steps): 6.4 min on 16 vCPUs (Intel Xeon)"}]}}